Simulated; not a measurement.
{"formula": "BaLa2GeN4", "space_group": "Cmcm", "property": "band gap under pressure", "method": {"name": "r²SCAN, from cells of slightly less and more volume with the shape and atoms relaxed, at 0 K", "program": "dft", "known_error": "In our tests of r²SCAN on nine mostly stiff crystals without moments, the gap's dE/d ln V was on average 1.0 eV from the measured one and its dE/dP 7 meV per GPa, though a soft crystal's error per GPa can be many times that."}, "caution": "Some of these results are doubtful; see the notes after them.", "structure": {"cell": {"a": 3.611, "b": 12.745, "c": 12.383}, "sites": [["Ba", "4c", 0, 0.0901, 0.25], ["La", "8f", 0, 0.3695, 0.0412], ["Ge", "4c", 0, 0.8145, 0.25], ["N", "4a", 0, 0, 0], ["N", "4c", 0, 0.4022, 0.25], ["N", "8f", 0, 0.2623, 0.6254]], "relaxed_in": "r²SCAN", "starting_structure": "a calculated one from the Alexandria database"}, "values": {"gap_slope_with_pressure_meV_per_GPa": -15.9, "gap_slope_with_log_volume_eV": 1.71, "least_direct_gap_slope_with_log_volume_eV": 0.65, "hydrostatic_bulk_modulus_GPa": 108}, "ground_state": {"method": "r²SCAN", "program": "dft", "energy_above_hull_meV_per_atom": 51, "band_gap_eV": 0.75, "magnetic_order": "none"}, "notes_on_the_results": {"notes": ["With 2% less and more volume (steps of 0.02 in ln V), and the shape and atoms relaxed, the pressure changes by +2.26 and −2.07 GPa, which is a bulk modulus of 108 GPa. Each 1% of volume changes a by 0.43%, b by 0.32% and c by 0.25%.", "The r²SCAN gap changes by −36 meV when squeezed and by +32 meV when stretched, so dE/d ln V is 1.71 eV and dE/dP is −15.9 meV per GPa.", "The least direct gap changes by −14 meV when squeezed and by +12 meV when stretched, so its dE/d ln V is 0.65 eV and its dE/dP is −6.0 meV per GPa.", "Its elastic constants didn't settle whether the structure is mechanically stable, and these results are for it with its symmetry kept.", "A slope of under 1 eV in the volume is within the method's error, so even its sign is unsure.", "The remaining notes are on the crystal's structure and ground state.", "At its size, the gap in r²SCAN is typically 20 to 40% too narrow, by our tests, and can be under half the real one."]}, "run_times": {"this_property": ["r²SCAN relaxation in a fixed cell, 6 runs (16 atoms, 180 k-points): from 11 s (1 step) to 23 s (5 steps) on 16 vCPUs (AMD EPYC), summing to 1.9 min.", "r²SCAN single point with band energies, 3 runs (16 atoms, 80 k-points, bands at 31 k-points): 22 to 28 s each on 4 vCPUs (AMD EPYC), summing to 74 s.", "Together these used 35 vCPU-minutes."]}}